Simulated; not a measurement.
{"formula": "Ca2Ta2O7", "space_group": "C2/m", "property": "surface energy and band edges", "of": {"face": "(0 1 0)", "termination": "Ca, with 2 O at 0.28 Å beneath it as cut"}, "method": {"name": "r²SCAN on a slab, with HSE06 for the band edges that are marked so", "program": "dft", "known_error": "In our tests on ten faces, ionisation energies were on average 0.4 eV off in HSE06 and 0.8 in r²SCAN, and up to 1.1 and 1.7 too low (MgO), and seven faces' affinities 0.3 and 0.4 eV off on average, and up to 0.9 and 1.2; the surface energy is untested."}, "notes": ["The band edges are the crystal's own, and leave out the face's states in the gap.", "The cut breaks 11.0 Ca–O (2.27 Å) bonds per nm², for the two new faces together.", "The slab is bare and stoichiometric. A learned potential (PET-OMat) chose its cut and starting positions, from which r²SCAN relaxed it, with its middle held. A reconstruction may have been missed.", "The values leave out spin–orbit coupling.", "The remaining notes are on the crystal's structure and ground state.", "In a wide-gap oxide of Ti, V, Nb, Ta, Mo or W, the gap in r²SCAN is typically 0 to 15% below the measured edge of absorption, by our tests."], "caution": "The crystal's structure or ground state is in some doubt; see the notes after the results.", "structure": {"cell": {"a": 6.709, "b": 9.698, "c": 5.514, "beta": 100.68}, "sites": [["Ca", "4g", 0, 0.3122, 0], ["Ta", "4i", 0.255, 0, 0.3906], ["O", "2c", 0, 0, 0.5], ["O", "4i", 0.4345, 0, 0.707], ["O", "8j", 0.2265, 0.1588, 0.2055]], "relaxed_in": "r²SCAN", "starting_structure": "a calculated one from the Alexandria database", "slab": {"atoms": 55, "thickness_A": 24.2, "surface_cell": {"a": 5.51, "b": 6.71, "gamma": 79.3}}}, "values": {"surface_energy_J_per_m2": 0.86, "ionisation_energy_eV": 6.24, "electron_affinity_eV": 1.09, "ionisation_energy_hse06_eV": 7.01, "electron_affinity_hse06_eV": 0.73, "gap_at_face_eV": 4.97, "filled_surface_states_above_valence_top_eV": 0.17, "tensile_surface_stress_averaged_over_directions_N_per_m": 0.2, "outer_atoms_move_out_from_slab_middle_A": {"Ca": -0.2}}, "ground_state": {"method": "r²SCAN", "program": "dft", "energy_above_hull_meV_per_atom": 58, "magnetic_order": "none"}, "notes_on_the_results": {"notes": ["The remaining notes are on the crystal's structure and ground state.", "The crystal lies 58 meV per atom above another structure of this formula, one built by analogy with a form of Ca₂Nb₂O₇, in space group P2_1.", "Another structure of this formula, a measured one (COD 1001177) in space group Fd-3m, lies 42 meV per atom below the crystal."]}, "run_times": {"this_property": ["The learned potential PET-OMat, first guess at the structure, which DFT may not use (11 atoms): 11 s on 4 vCPUs (AMD EPYC).", "The learned potential PET-OMat, screening and relaxations of candidate slabs, 3 runs (at most 128 atoms): from 83 s (1 face) to 9.9 min (14 faces) on 16 vCPUs (AMD EPYC), summing to 13 min.", "r²SCAN relaxation in a fixed cell, 6 runs (9 k-points, cell with vacuum): from 11 s (22 atoms, 5 steps) to 31 s (55 atoms, 6 steps) on 16 vCPUs (AMD EPYC), summing to 1.9 min.", "r²SCAN single point, 5 runs (cell with vacuum): from 12 s (22 atoms, 16 k-points) to 18 s (55 atoms, 9 k-points) on 16 vCPUs (AMD EPYC), summing to 79 s.", "r²SCAN single point, 7 runs: from 8 s (11 atoms, 80 k-points) to 29 s (33 atoms, 12 k-points, cell with vacuum) on 4 vCPUs (AMD EPYC), summing to 2.0 min.", "r²SCAN single point with band energies, 3 runs (cell with vacuum): from 38 s (33 atoms, 16 k-points, bands at 38 k-points) to 53 s (55 atoms, 9 k-points, bands at 20 k-points) on 16 vCPUs (AMD EPYC), summing to 2.2 min.", "r²SCAN single point with band energies, 2 runs (11 atoms, bands at 1 k-point): 6 s (30 k-points) and 6 s (48 k-points) on 4 vCPUs (AMD EPYC).", "HSE06 single point with band energies (11 atoms, 30 k-points, bands at 7 k-points): 11 s on 16 vCPUs (AMD EPYC).", "HSE06 single point, 3 runs (cell with vacuum): from 24 s (22 atoms, 9 k-points) to 33 s (33 atoms, 4 k-points) on 16 vCPUs (AMD EPYC), summing to 85 s.", "Together these used 5.4 vCPU-hours.", "These runs were for 3 cuts of its faces together."]}}